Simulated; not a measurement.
{"formula": "Pb4ScSb3O13", "space_group": "R3m", "property": "band gap", "method": {"name": "HSE06, without phonons or spin–orbit coupling, but for the values that name the coupling", "program": "dft", "known_error": "In our tests on 31 oxides and halides of Zn, Cd, Ga, In, Ge, Sn or Sb, HSE06's gap was nearly always narrower than the measured one, by 0.55 eV on average."}, "notes": ["The change that spin–orbit coupling makes to the gap is from HSE06 made self-consistent with it.", "Coordinates of k are in the reciprocal axes of the conventional cell."], "values": {"band_gap_eV": 2.44, "gap_type": "indirect", "valence_top_at": "zone-boundary point k = (0, 0.5, 1)", "conduction_bottom_at": "Γ", "least_direct_gap_eV": 3.13, "least_direct_gap_at": "Γ", "band_gap_with_spin_orbit_eV": 2.31, "least_direct_gap_with_spin_orbit_eV": 3.0}, "structure": {"cell": {"a": 7.489, "c": 18.316}, "sites": [["Pb", "3a", 0, 0, 0], ["Pb", "9b", 0.166, 0.834, 0.8361], ["Sc", "3a", 0, 0, 0.5021], ["Sb", "9b", 0.1662, 0.8338, 0.336], ["O", "3a", 0, 0, 0.1246], ["O", "9b", 0.1317, 0.8683, 0.6902], ["O", "9b", 0.1353, 0.8647, 0.4398], ["O", "9b", 0.1951, 0.8049, 0.2313], ["O", "9b", 0.2026, 0.7974, 0.9828]], "relaxed_in": "r²SCAN", "starting_structure": "a calculated one from the Materials Project"}, "ground_state": {"method": "r²SCAN", "program": "dft", "energy_above_hull_meV_per_atom": 0, "band_gap_eV": 1.82, "band_gap_with_spin_orbit_eV": 1.7, "magnetic_order": "none"}, "run_times": {"this_property": ["HSE06 single point with band energies (21 atoms, 3×3×3 k-mesh, bands at 3 k-points): 47 s on 16 vCPUs (Intel Xeon).", "HSE06 single point (21 atoms, 16 k-points): 18 s on 16 vCPUs (Intel Xeon).", "HSE06+SOC single point (21 atoms, 16 k-points): 2.8 min on 16 vCPUs (Intel Xeon).", "Together these used 63 vCPU-minutes."]}}